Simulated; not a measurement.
{"material": "amorphous SiO₂/largely crystalline HfO₂ with an oxide layer of Sc, at 3.6×10¹⁴ cations/cm²", "family": "thinner and thicker dipole layers between amorphous silica and largely crystalline hafnia", "design": {"dopant": "Sc", "codopant": null, "share": 50, "cations": 4}, "added_cations_1e14_per_cm2": {"Sc": 3.63}, "method": "Learned potentials made this structure. NEP89 quenched the two films, and PET-MAD relaxed them, and then, with every mass set to 25 u, melted the middle of the stack at 5000 K, held it at 3200 K for 4.5 ps, cooled it to 1400 K in 9 ps and then to 100 K, and relaxed it. r²SCAN at 500 eV (PAW, Γ point, dipole correction) then relaxed it for up to 12 steps, towards 0.12 eV/Å. Atoms tagged 0 stayed where the potentials put them, and those tagged 2 moved as one body. The undoped stacks' and crystalline oxides' values were calculated beforehand in the DFT code, with the same PAW files. A threshold shift is the vacuum step of a blank, which is the same stack with a layer of HfO₂, less this stack's. The blank's layer has as many cations as this one. What HSE06 adds to the blank is taken from a blank with eight. No cell was tested for whether bonds still join the silica to the hafnia.", "check_against_measurements": "At this dose the method failed its check. With La, Al and Y, mean shifts from the blank were 0.165 V off, where predicting no shift gives 0.166, though the three came out in the measured order. From the stack with no layer, which wasn't the check's zero, they were 0.05 V off. The measured values were interpolated or scaled from other doses, and the other elements and quantities are unchecked at this one. Measured with Sc alone, in other stacks: −0.05 V for a whole film of its oxide, with fixed charge taken out (Adachi et al., ECS Transactions 11(4), 157, 2007).", "limits": "There is no silicon channel, gate metal or fixed charge, and the layer was put at the interface by hand. The potentials have no explicit long-range electrostatics. PET-MAD's energies favour large dipoles more than r²SCAN's do, so it probably exaggerates differences between layers. The slab's free faces can set its gap. The melt's height is fixed by an assumed volume for each oxide, which the added thickness mostly repeats.", "note": "This is one small glass. Its step scatters from glass to glass by 0.6 to 1.2 V, depending on the layer, so only the mean of many is a prediction. A state's shares are as the DFT code divides it among the atoms, and another division would give other shares.", "zero_of_the_shifts": "The blank only adds HfO₂ to HfO₂, which should shift nothing, yet its vacuum step lies 0.21 ± 0.05 V from that of the stack with no layer, for an unknown cause. So the zero of these shifts is unsure by about that much, and those from the blank were mostly more negative than the measured ones. This layer's mean shift is negative from the blank and positive from the stack with no layer, so the calculation doesn't show which way it moves a threshold.", "threshold_shift_of_all_cells_V": {"mean": -0.007, "standard_error": 0.067, "cells": 128, "mean_from_the_stack_with_no_layer": 0.206}, "r2SCAN": {"vacuum_step_hafnia_less_silica_eV": -1.663, "slab_gap_eV": 4.46, "highest_filled_state_shares": {"O": 0.93, "Si": 0.0, "Hf": 0.05, "Sc": 0.02}, "lowest_empty_state_shares": {"O": 0.34, "Si": 0.0, "Hf": 0.47, "Sc": 0.19}, "threshold_shift_V": 1.0, "largest_force_left_eV_per_angstrom": 0.136, "dopants": {"Sc": {"effective_coordination_number": 4.39, "oxygen_bond_angstrom": 2.05, "share_of_its_oxygens_on_Si": 0.14, "share_of_its_oxygens_on_Hf": 0.86}}, "Si_O_Si_bridges": 46, "oxygens_on_one_Si": 4, "O_O_bonds": 0}, "structure_from_the_learned_potentials": {"cell_angstrom": [10.5, 10.5, 28.0], "elements": "O Si Si O Si Si O O O O O O O O Si Si O Si O O Si O Si O O O O O O O O O Si Si Si Si O Si O O O O O O O O O Si Si Si O O Si O Si Si Si O O Si O Si O O O O O O O O Si O O O O Hf O Hf Hf O O Hf O O Hf O O O O O O O O O Hf O O O O Hf Hf O Hf Hf Hf O O Hf O Hf O O Hf Hf Hf O Hf O Hf Hf O Hf O O O O O O O O O O O O Hf O O Hf O O Hf Hf O O O Sc O O Sc O Sc O O Sc", "tags": "0011110101001001111010101000011110000011100111111000010001011110000010012121122121112112222211121212122112222122222112121111111221211112222112121111111111", "positions_angstrom": [[3.792, 8.636, 7.836], [7.759, 6.128, 6.102], [9.748, 1.163, 9.605], [5.807, 8.617, 12.693], [0.057, 8.734, 9.141], [2.116, 9.569, 11.289], [2.529, 9.743, 5.906], [4.147, 5.04, 9.997], [0.84, 8.974, 7.71], [9.684, 7.385, 9.099], [9.82, 1.981, 8.238], [0.315, 0.647, 6.218], [1.066, 8.684, 10.421], [5.934, 2.507, 5.812], [5.158, 8.145, 8.577], [7.11, 1.61, 11.194], [8.512, 3.151, 14.843], [3.177, 1.13, 9.271], [3.857, 1.435, 12.942], [5.305, 6.587, 8.194], [8.578, 2.719, 13.304], [7.894, 6.068, 7.714], [4.915, 5.099, 11.412], [7.062, 10.428, 5.766], [6.463, 5.743, 14.049], [6.581, 5.103, 5.654], [7.075, 1.338, 7.964], [5.059, 8.904, 5.529], [7.426, 7.683, 5.694], [5.035, 8.282, 10.169], [3.162, 8.665, 12.099], [6.262, 2.665, 10.239], [8.125, 5.245, 11.485], [0.003, 4.905, 6.241], [1.467, 10.311, 6.991], [2.9, 5.617, 6.036], [6.392, 8.9, 7.834], [5.436, 4.038, 6.12], [4.217, 3.914, 12.262], [4.493, 6.496, 12.078], [8.594, 1.662, 10.592], [0.161, 3.307, 6.088], [8.515, 2.015, 5.915], [6.524, 5.051, 11.292], [1.321, 0.045, 12.353], [0.542, 1.58, 10.491], [3.161, 2.381, 10.318], [0.703, 1.542, 12.102], [6.054, 1.405, 9.19], [7.073, 1.446, 6.346], [10.377, 5.223, 7.84], [4.625, 1.343, 8.544], [3.629, 8.592, 6.2], [8.812, 5.054, 10.024], [6.535, 8.962, 6.195], [9.963, 1.967, 6.618], [4.356, 5.309, 8.459], [1.788, 2.706, 12.523], [9.2, 5.596, 5.52], [3.37, 2.558, 11.925], [3.05, 10.356, 10.232], [4.63, 8.083, 11.745], [9.637, 10.071, 9.348], [1.372, 5.433, 5.568], [4.016, 4.548, 5.448], [2.956, 5.472, 7.661], [5.168, 4.098, 7.735], [2.117, 0.875, 8.065], [9.888, 1.783, 13.003], [3.246, 7.139, 5.628], [9.157, 5.873, 8.693], [9.856, 4.066, 16.872], [4.42, 7.433, 22.552], [2.694, 3.737, 17.209], [0.922, 10.247, 22.507], [5.999, 10.419, 18.407], [4.369, 9.073, 18.861], [0.922, 3.627, 21.017], [4.422, 8.879, 21.03], [7.896, 6.558, 18.764], [6.174, 5.042, 20.535], [2.696, 5.172, 18.513], [5.995, 9.167, 16.856], [9.861, 9.097, 16.828], [4.421, 3.626, 21.019], [2.584, 8.746, 16.833], [4.281, 1.06, 18.572], [6.174, 10.292, 20.545], [0.921, 4.992, 22.492], [7.919, 10.246, 22.506], [7.924, 4.994, 22.492], [2.672, 5.041, 20.536], [7.963, 3.951, 18.76], [3.818, 6.423, 15.76], [2.645, 10.293, 18.282], [7.919, 2.189, 22.548], [4.327, 3.124, 15.247], [7.919, 7.433, 22.55], [6.272, 6.649, 16.802], [6.171, 6.289, 22.122], [7.175, 7.422, 13.484], [4.42, 2.187, 22.55], [0.922, 8.88, 21.032], [0.912, 2.613, 17.241], [9.602, 5.359, 18.437], [2.672, 2.512, 20.734], [9.672, 7.766, 20.74], [7.921, 8.88, 21.03], [9.67, 10.292, 20.55], [6.255, 5.348, 18.439], [6.171, 7.766, 20.739], [2.671, 10.293, 20.547], [9.671, 6.287, 22.122], [9.67, 1.045, 22.131], [2.671, 6.288, 22.122], [0.959, 9.11, 18.932], [7.896, 7.982, 17.001], [0.921, 2.189, 22.546], [9.879, 10.352, 18.401], [6.171, 1.041, 22.128], [7.24, 1.94, 12.76], [0.767, 7.589, 16.565], [9.406, 6.604, 16.822], [6.404, 0.329, 10.426], [0.848, 3.914, 18.933], [4.34, 6.391, 18.516], [9.46, 1.522, 17.326], [9.67, 2.514, 20.736], [4.425, 10.245, 22.504], [1.062, 3.019, 15.196], [4.422, 4.992, 22.492], [4.541, 3.872, 18.919], [8.805, 4.116, 12.471], [2.73, 1.22, 16.529], [4.46, 7.768, 17.034], [9.672, 5.041, 20.534], [6.17, 2.513, 20.735], [7.92, 3.628, 21.017], [2.672, 7.767, 20.74], [6.439, 1.542, 17.303], [4.524, 2.612, 17.248], [2.671, 1.043, 22.129], [7.932, 9.467, 18.702], [0.921, 7.433, 22.551], [6.106, 4.066, 16.843], [2.84, 2.028, 14.633], [1.105, 6.364, 18.125], [1.088, 1.081, 18.56], [5.152, 5.073, 15.268], [0.804, 6.316, 15.082], [10.368, 4.6, 14.997], [8.426, 6.691, 12.119], [7.97, 8.211, 15.034], [7.985, 2.835, 16.875]]}, "structure_after_r2SCAN": {"cell_angstrom": [10.5, 10.5, 28.0], "elements": "O Si Si O Si Si O O O O O O O O Si Si O Si O O Si O Si O O O O O O O O O Si Si Si Si O Si O O O O O O O O O Si Si Si O O Si O Si Si Si O O Si O Si O O O O O O O O Si O O O O Hf O Hf Hf O O Hf O O Hf O O O O O O O O O Hf O O O O Hf Hf O Hf Hf Hf O O Hf O Hf O O Hf Hf Hf O Hf O Hf Hf O Hf O O O O O O O O O O O O Hf O O Hf O O Hf Hf O O O Sc O O Sc O Sc O O Sc", "tags": "0011110101001001111010101000011110000011100111111000010001011110000010012121122121112112222211121212122112222122222112121111111221211112222112121111111111", "positions_angstrom": [[3.792, 8.636, 7.836], [7.759, 6.128, 6.102], [9.758, 1.133, 9.592], [5.898, 8.567, 12.728], [0.075, 8.721, 9.144], [2.18, 9.551, 11.269], [2.529, 9.743, 5.906], [4.134, 5.042, 9.997], [0.84, 8.974, 7.71], [9.699, 7.371, 9.124], [9.82, 1.981, 8.238], [0.315, 0.647, 6.218], [1.109, 8.678, 10.411], [5.934, 2.507, 5.812], [5.158, 8.145, 8.577], [7.135, 1.554, 11.204], [8.799, 3.005, 14.843], [3.178, 1.137, 9.264], [3.92, 1.393, 12.791], [5.305, 6.587, 8.194], [8.655, 2.622, 13.284], [7.894, 6.068, 7.714], [4.892, 5.097, 11.419], [7.062, 10.428, 5.766], [6.316, 5.675, 14.074], [6.581, 5.103, 5.654], [7.075, 1.338, 7.964], [5.059, 8.904, 5.529], [7.426, 7.683, 5.694], [5.077, 8.29, 10.173], [3.24, 8.683, 12.107], [6.287, 2.631, 10.272], [8.097, 5.148, 11.452], [0.003, 4.905, 6.241], [1.467, 10.311, 6.991], [2.9, 5.617, 6.036], [6.392, 8.9, 7.834], [5.436, 4.038, 6.12], [4.19, 3.921, 12.276], [4.509, 6.508, 12.065], [8.617, 1.626, 10.593], [0.161, 3.307, 6.088], [8.515, 2.015, 5.915], [6.495, 5.006, 11.286], [1.408, 0.018, 12.354], [0.576, 1.492, 10.462], [3.152, 2.4, 10.288], [0.768, 1.492, 12.07], [6.056, 1.392, 9.197], [7.073, 1.446, 6.346], [10.377, 5.223, 7.84], [4.625, 1.343, 8.544], [3.629, 8.592, 6.2], [8.792, 5.02, 9.997], [6.535, 8.962, 6.195], [9.963, 1.967, 6.618], [4.356, 5.309, 8.459], [1.773, 2.724, 12.446], [9.2, 5.596, 5.52], [3.343, 2.586, 11.899], [3.096, 10.351, 10.212], [4.708, 8.085, 11.754], [9.633, 10.041, 9.339], [1.372, 5.433, 5.568], [4.016, 4.548, 5.448], [2.956, 5.472, 7.661], [5.168, 4.098, 7.735], [2.117, 0.875, 8.065], [9.954, 1.693, 12.967], [3.246, 7.139, 5.628], [9.157, 5.873, 8.693], [10.37, 3.507, 16.894], [4.999, 6.936, 22.559], [3.243, 2.992, 17.388], [1.502, 9.75, 22.514], [6.588, 9.899, 18.433], [4.916, 8.575, 18.899], [1.501, 3.13, 21.024], [5.002, 8.382, 21.037], [8.464, 6.049, 18.709], [6.753, 4.545, 20.543], [3.344, 4.663, 18.42], [6.538, 8.581, 16.958], [10.385, 8.506, 16.844], [5.0, 3.13, 21.026], [3.181, 8.142, 16.871], [4.853, 0.526, 18.588], [6.753, 9.795, 20.553], [1.5, 4.496, 22.499], [8.499, 9.75, 22.514], [8.503, 4.497, 22.499], [3.251, 4.544, 20.543], [8.526, 3.423, 18.782], [4.076, 5.473, 16.568], [3.198, 9.794, 18.253], [8.498, 1.692, 22.555], [4.836, 2.643, 15.307], [8.498, 6.937, 22.558], [6.698, 6.074, 16.801], [6.75, 5.792, 22.129], [7.213, 7.27, 13.525], [4.999, 1.69, 22.557], [1.501, 8.384, 21.04], [1.394, 2.09, 17.309], [10.184, 4.84, 18.439], [3.252, 2.015, 20.742], [10.251, 7.269, 20.748], [8.501, 8.383, 21.038], [10.25, 9.796, 20.558], [6.826, 4.813, 18.478], [6.75, 7.269, 20.746], [3.25, 9.796, 20.555], [10.25, 5.791, 22.129], [10.249, 0.549, 22.138], [3.25, 5.792, 22.129], [1.526, 8.586, 18.912], [8.461, 7.436, 16.971], [1.501, 1.692, 22.554], [10.428, 9.806, 18.408], [6.75, 0.545, 22.136], [7.302, 1.812, 12.792], [1.35, 7.032, 16.601], [9.946, 6.007, 16.718], [6.419, 0.295, 10.413], [1.356, 3.407, 18.934], [5.02, 5.93, 18.863], [9.978, 0.967, 17.332], [10.25, 2.017, 20.744], [5.005, 9.748, 22.511], [1.594, 2.532, 15.268], [5.002, 4.496, 22.5], [5.151, 3.368, 18.903], [8.738, 3.986, 12.405], [3.299, 0.559, 16.499], [5.003, 7.208, 17.319], [10.251, 4.544, 20.542], [6.749, 2.017, 20.743], [8.499, 3.131, 21.025], [3.251, 7.27, 20.747], [7.028, 0.991, 17.32], [5.114, 2.06, 17.281], [3.25, 0.547, 22.137], [8.503, 8.935, 18.719], [1.501, 6.936, 22.558], [6.676, 3.517, 16.861], [3.312, 1.563, 14.708], [1.625, 5.817, 18.162], [1.632, 0.546, 18.578], [5.564, 4.59, 15.452], [1.436, 5.78, 15.106], [10.89, 4.145, 15.059], [8.411, 6.569, 12.138], [8.306, 7.75, 15.036], [8.516, 2.349, 16.892]]}, "run_times": ["melt and quench of 2 cells with the learned potential PET-MAD, 64 runs (154 atoms): 1,883 to 4,346 s each on 4 vCPUs (AMD EPYC, Intel Xeon).", "r²SCAN relaxation, 128 runs (154 atoms): 101 to 874 s each on 16 vCPUs (AMD EPYC, Intel Xeon).", "HSE06 single point, 4 runs (154 atoms): 328 to 434 s each on 16 vCPUs (AMD EPYC)."]}